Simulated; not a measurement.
{"property": "hyperfine couplings of a paramagnetic defect, as ESR and ENDOR would see them", "host": "silicon", "formula": "Si", "defect": "Se on a site of Si next to an interstitial F", "symbol": "Se_Si–F_i", "charge": 0, "spin_S": "1/2", "method": "Every coupling is calculated by DFT, and not measured, in the plane-wave PAW program VASP 6.6.1 (a patched build), with the tensors as in Szász, Hornos, Marsman and Gali (Phys. Rev. B 88, 075202). Each is under its method's name: the screened hybrid HSE06; DD-PBE0, an unscreened hybrid with a share of 1/ε∞ = 0.089 of exact exchange (with ε∞ from HSE06 in our DFT code); the meta-GGA r²SCAN; or the GGA PBEsol. With less exact exchange a trapped carrier tends to spread further. The cell has 216 sites, on r²SCAN's lattice from our DFT code, with the Γ point alone, a cutoff of 400 eV and the PAW files F, Se_GW and Si_GW. The starting structure and the spin came from an earlier search over sites, shapes and spins, in r²SCAN and HSE06 in our DFT code. HSE06 relaxed it at that spin, aiming at forces under 0.05 eV/Å. Each method was then made self-consistent at that one structure and spin, from HSE06's orbitals. To show the one k-point's error, which is probably smaller in the hybrids, PBEsol was also run on a 2×2×2 Monkhorst–Pack mesh. The contact term includes VASP's perturbative term for the core's polarisation at F, which VASP finds with a GGA's potential in every method. It leaves out the frozen core's polarisation at Se and Si. The calculation is scalar-relativistic, with no spin–orbit coupling, and so has no g shift and no orbital term. It has no vibrations either. Nuclear spins, moments and abundances are from EasySpin's table, after Stone (IAEA INDC(NDS)-0658 and 0650).", "lab_check": "For nuclei other than transition-metal guests' own, the method passed its check against 73 measured couplings of 45 centres: HSE06's median error in a coupling's size was 7%, with 65 within 30%. DD-PBE0's was 7%, r²SCAN's 10% and PBEsol's 19%. HSE06's median error in 16 measured quadrupole couplings' sizes was 8%, and 58 of 71 centres had the point group of their source's model. Signs weren't checked, and many of the measured values were read from abstracts or from others' tables. Another 8 measured centres have no finished calculation.", "known_error": "In tests in HSE06 on a few centres, the largest coupling of the atom with the most spin changed by up to 7% in a cell twice as large (5 centres, in SiC, AlN, Si₃N₄ and HfO₂), by up to 3% with a higher cutoff and finer grids (9 centres), and by under 1% when relaxed further (10). In the first two of those tests, weaker couplings changed by up to 11% and 6%. All of those were at the Γ point. For five more centres in smaller cells of InGaZnO₄, In₂O₃ and ZnO, three of them at a mean-value point, the higher cutoff and finer grids changed none by over 4%. In narrower gaps the spin reaches further, and the errors are larger: for Se⁺ in Si, in PBEsol, 512 sites on a mesh changed the nearest Si's coupling by about 20%, and a weaker one by over a factor of two. Each PAW file was tested on a few small radicals or free ions, against all-electron X2C in PySCF in the same functional, with the coupling's operator by our own code. Each isotope below has VASP's error in a for the worst test with s-like spin, and for the worst with pure p or d spin, whose a comes from polarisation alone, where there was such a test. Those errors are percentages of the all-electron HSE06 value, and a positive one lies on the side away from zero. With p or d spin, much of r²SCAN's and PBEsol's difference from HSE06 in a is this error in the core's treatment, so b and the atoms' spins compare the functionals more fairly. The field gradients weren't tested in that way. Quadrupole couplings of B, Zn, Ga, Ge and In may be somewhat off. Searching 61 defects again, with three times the random moves, found a lower state at 7 of their 183 stable charges (4%).", "definitions": "Couplings are for H = S·A·I, with the state's whole spin S, and include the sign of the isotope's magnetic moment. The isotropic part a is the contact term. The axial part b is half of the dipolar principal value of largest size, so an axial tensor has a + 2b along its axis and a − b across it. At g = 2, 28.0 MHz splits a line by 1 mT. Vzz is the electric field gradient's principal value of largest size, and η is |Vxx − Vyy|/|Vzz|. In the methods other than HSE06, b and Vzz are from the principal values whose axes lie nearest to HSE06's. An atom's spin is the net spin, in electrons, of all the space that is nearer to it than to any other atom, so a vacancy's is shared among its neighbours. The parts by angular momentum are those within its PAW sphere, which misses much of a diffuse orbital and can take in some of a neighbour's. Places are in Å from the defect's middle. They and the axes are in the Cartesian frame of the primitive cell below. A small v is a vacancy.", "notes": ["In HSE06 22% of the net spin lies on the half of the cell's atoms that are furthest from the defect and from its main spins, so its couplings probably depend on the cell's size.", "In PBEsol the largest coupling of the atom with the most spin differs between the one k-point and the mesh by 22% of the larger, so the other methods' values may be rough too."], "structure_in_HSE06": {"in_words": "One Se lies between the sites, with 6 Si at 2.41 to 3.05 Å and 1 F at 2.50 Å. One F lies between the sites, with 1 Si at 1.62 Å. A 4-fold site of Si is empty, 1.28 Å from the Se and 1.23 Å from the F. Those two atoms are 2.50 Å apart.", "atoms_as_element_x_y_z_spin": ["Se -0.76 0.65 0.76 0.03", "F 0.78 -0.57 -0.78 0.02", "Si 1.63 -1.66 -1.63 0.02", "Si -1.54 -1.50 1.54 0.06", "Si 1.39 1.44 1.54 0.06", "Si -1.54 1.44 -1.39 0.06", "Si 2.85 -0.11 -2.85 0.01", "Si -2.84 -0.06 2.84 0.00", "Si -0.03 2.75 2.84 0.00", "Si -2.84 2.75 0.03 0.00", "Si 0.01 -2.87 -2.79 0.01", "Si 2.79 -2.87 -0.01 0.01"]}, "spin_on_all_atoms_by_element": {"HSE06": {"F": 0.02, "Se": 0.03, "Si": 0.95}, "DD-PBE0": {"F": 0.01, "Se": 0.03, "Si": 0.95}, "r²SCAN": {"F": 0.02, "Se": 0.03, "Si": 0.95}, "PBEsol": {"F": 0.01, "Se": 0.03, "Si": 0.95}, "PBEsol on the mesh": {"F": 0.01, "Se": 0.03, "Si": 0.96}}, "isotopes": {"⁷⁷Se": {"I": "1/2", "γ/2π_MHz/T": 8.157, "natural_abundance_percent": 7.63, "tests_on_radicals": {"with s-like spin": {"all_electron_a_in_HSE06_MHz": 1098, "VASP's_error_percent": {"HSE06": 2, "r²SCAN": -3, "PBEsol": 5}}, "with pure p spin": {"all_electron_a_in_HSE06_MHz": -26.3, "VASP's_error_percent": {"HSE06": 36, "r²SCAN": 220, "PBEsol": -86}}, "VASP's_error_in_b_in_HSE06_percent": 2}}, "¹⁹F": {"I": "1/2", "γ/2π_MHz/T": 40.078, "natural_abundance_percent": 100.0, "tests_on_radicals": {"with s-like spin": {"all_electron_a_in_HSE06_MHz": 999, "VASP's_error_percent": {"HSE06": -1, "r²SCAN": 7, "PBEsol": 0}}, "with pure p spin": {"all_electron_a_in_HSE06_MHz": 153, "VASP's_error_percent": {"HSE06": 32, "r²SCAN": 205, "PBEsol": 59}}, "VASP's_error_in_b_in_HSE06_percent": 1}}, "²⁹Si": {"I": "1/2", "γ/2π_MHz/T": -8.465, "natural_abundance_percent": 4.6832, "tests_on_radicals": {"with s-like spin": {"all_electron_a_in_HSE06_MHz": -416, "VASP's_error_percent": {"HSE06": 1, "r²SCAN": -5, "PBEsol": 2}}, "with pure p spin": {"all_electron_a_in_HSE06_MHz": -145, "VASP's_error_percent": {"HSE06": 3, "r²SCAN": -15, "PBEsol": 8}}, "VASP's_error_in_b_in_HSE06_percent": -1}}}, "about_the_shells": "No symmetry was imposed on the runs. The approximate point group has those of the crystal's operations that keep the nearby atoms within 0.07 Å (0.2 Å in a flexible network, if its bonds match), and the main spins and their couplings within 15%, in HSE06 or on a mesh if one was run. Spins and tensors are averaged over it, since the supercell and its k-point often have less symmetry than the defect. Where they split like nuclei by more than that, the group found is too low. A shell is the nuclei of one element that lie about as far from the defect's middle and whose principal values match within about 5% of the largest, by symmetry or by chance. Its values are their mean, and its place, neighbours and axis are those of one of them. Only the defect's own atoms, those with the most spin and the most strongly coupled are given, and none that lies nearly as close to the defect's image in the next cell. The values are for one frozen structure, whose spin can be gathered on fewer atoms than ESR finds. A real centre that hops or tunnels between like distortions shows their average, and one on another of the host's sites may differ.", "approximate_point_group": "Cs", "shells": [{"nucleus": "⁷⁷Se", "count": 1, "role": "the defect's own", "place_Å": "-0.76 0.65 0.76", "from_the_nearest_atom_with_the_most_spin_Å": 2.42, "neighbours": "3 Si at 2.41 to 2.42 Å and 1 F at 2.50 Å", "spin_on_each_atom": {"HSE06": 0.033, "DD-PBE0": 0.035, "r²SCAN": 0.032, "PBEsol": 0.034, "PBEsol on the mesh": 0.032}, "spin_in_its_sphere_in_HSE06": {"s": 0.016, "p": 0.011, "d": 0.001}, "isotropic_a_MHz": {"HSE06": 546, "DD-PBE0": 484, "r²SCAN": 513, "PBEsol": 394, "PBEsol on the mesh": 336}, "axial_b_MHz": {"HSE06": 22.3, "DD-PBE0": 20.3, "r²SCAN": 22.9, "PBEsol": 17.4, "PBEsol on the mesh": 16.2}, "principal_values_in_HSE06_MHz": [591, 524, 524], "axis_of_b_in_HSE06": "0.59 -0.56 -0.59"}, {"nucleus": "¹⁹F", "count": 1, "role": "the defect's own", "place_Å": "0.78 -0.57 -0.78", "from_the_nearest_atom_with_the_most_spin_Å": 3.13, "neighbours": "1 Si at 1.62 Å", "spin_on_each_atom": {"HSE06": 0.016, "DD-PBE0": 0.015, "r²SCAN": 0.016, "PBEsol": 0.015, "PBEsol on the mesh": 0.011}, "spin_in_its_sphere_in_HSE06": {"p": 0.001}, "isotropic_a_MHz": {"HSE06": 20.0, "DD-PBE0": 20.1, "r²SCAN": 22.5, "PBEsol": 20.7, "PBEsol on the mesh": 13.3}, "core's_part_of_a_in_HSE06_MHz": -1.44, "axial_b_MHz": {"HSE06": 4.11, "DD-PBE0": 4.42, "r²SCAN": 3.85, "PBEsol": 4.91, "PBEsol on the mesh": 3.73}, "principal_values_in_HSE06_MHz": [28.2, 16.0, 15.8], "axis_of_b_in_HSE06": "0.66 -0.35 -0.66"}, {"nucleus": "²⁹Si", "count": 6, "place_Å": "-0.02 5.36 -5.42", "from_the_nearest_atom_with_the_most_spin_Å": 5.83, "neighbours": "4 Si at 2.36 to 2.37 Å", "spin_on_each_atom": {"HSE06": 0.006, "DD-PBE0": 0.006, "r²SCAN": 0.006, "PBEsol": 0.005, "PBEsol on the mesh": 0.007}, "spin_in_its_sphere_in_HSE06": {"s": 0.002, "p": 0.001}, "isotropic_a_MHz": {"HSE06": -20.3, "DD-PBE0": -19.4, "r²SCAN": -18.7, "PBEsol": -19.5, "PBEsol on the mesh": -15.9}, "axial_b_MHz": {"HSE06": -0.26, "DD-PBE0": -0.25, "r²SCAN": -0.29, "PBEsol": -0.21, "PBEsol on the mesh": -0.24}, "principal_values_in_HSE06_MHz": [-20.8, -20.1, -20.0], "axis_of_b_in_HSE06": "0.76 0.43 -0.48"}, {"nucleus": "²⁹Si", "count": 6, "place_Å": "-0.03 5.38 0.03", "from_the_nearest_atom_with_the_most_spin_Å": 4.46, "neighbours": "4 Si at 2.36 Å", "spin_on_each_atom": {"HSE06": 0.002, "DD-PBE0": 0.003, "r²SCAN": 0.002, "PBEsol": 0.003, "PBEsol on the mesh": 0.004}, "spin_in_its_sphere_in_HSE06": {"s": 0.002}, "isotropic_a_MHz": {"HSE06": -19.3, "DD-PBE0": -19.5, "r²SCAN": -18.5, "PBEsol": -21.4, "PBEsol on the mesh": -15.5}, "axial_b_MHz": {"HSE06": -0.13, "DD-PBE0": -0.11, "r²SCAN": -0.16, "PBEsol": -0.08, "PBEsol on the mesh": -0.07}, "principal_values_in_HSE06_MHz": [-19.6, -19.3, -19.1], "axis_of_b_in_HSE06": "0.70 0.10 -0.70"}, {"nucleus": "²⁹Si", "count": 2, "role": "the one with the most spin in HSE06", "place_Å": "1.39 1.44 1.54", "neighbours": "3 Si at 2.34 to 2.35 Å and 1 Se at 2.42 Å", "spin_on_each_atom": {"HSE06": 0.064, "DD-PBE0": 0.06, "r²SCAN": 0.065, "PBEsol": 0.051, "PBEsol on the mesh": 0.045}, "spin_in_its_sphere_in_HSE06": {"s": 0.001, "p": 0.019, "d": 0.001}, "isotropic_a_MHz": {"HSE06": -6.08, "DD-PBE0": -4.22, "r²SCAN": -11.1, "PBEsol": -3.6, "PBEsol on the mesh": -8.71}, "axial_b_MHz": {"HSE06": -6.47, "DD-PBE0": -6.13, "r²SCAN": -6.94, "PBEsol": -5.08, "PBEsol on the mesh": -4.42}, "principal_values_in_HSE06_MHz": [-19.0, 0.42, 0.35], "axis_of_b_in_HSE06": "0.59 0.57 0.57"}, {"nucleus": "²⁹Si", "count": 1, "place_Å": "1.63 -1.66 -1.63", "from_the_nearest_atom_with_the_most_spin_Å": 4.44, "neighbours": "1 F at 1.62 Å and 3 Si at 2.32 to 2.33 Å", "spin_on_each_atom": {"HSE06": 0.018, "DD-PBE0": 0.019, "r²SCAN": 0.018, "PBEsol": 0.02, "PBEsol on the mesh": 0.015}, "spin_in_its_sphere_in_HSE06": {"s": 0.002, "p": 0.002, "d": 0.001}, "isotropic_a_MHz": {"HSE06": -16.2, "DD-PBE0": -15.4, "r²SCAN": -17.9, "PBEsol": -14.3, "PBEsol on the mesh": -13.2}, "axial_b_MHz": {"HSE06": -1.3, "DD-PBE0": -1.31, "r²SCAN": -1.54, "PBEsol": -1.25, "PBEsol on the mesh": -0.91}, "principal_values_in_HSE06_MHz": [-18.8, -14.9, -14.9], "axis_of_b_in_HSE06": "-0.53 0.66 0.53"}, {"nucleus": "²⁹Si", "count": 1, "place_Å": "-1.54 -1.50 1.54", "from_the_nearest_atom_with_the_most_spin_Å": 4.15, "neighbours": "3 Si at 2.34 Å and 1 Se at 2.41 Å", "spin_on_each_atom": {"HSE06": 0.064, "DD-PBE0": 0.06, "r²SCAN": 0.065, "PBEsol": 0.051, "PBEsol on the mesh": 0.046}, "spin_in_its_sphere_in_HSE06": {"s": 0.001, "p": 0.019, "d": 0.001}, "isotropic_a_MHz": {"HSE06": -4.63, "DD-PBE0": -3.38, "r²SCAN": -9.87, "PBEsol": -3.56, "PBEsol on the mesh": -6.92}, "axial_b_MHz": {"HSE06": -6.43, "DD-PBE0": -6.11, "r²SCAN": -6.94, "PBEsol": -5.08, "PBEsol on the mesh": -4.43}, "principal_values_in_HSE06_MHz": [-17.5, 1.85, 1.74], "axis_of_b_in_HSE06": "0.57 0.59 -0.57"}, {"nucleus": "²⁹Si", "count": 2, "place_Å": "-5.50 5.42 0.03", "from_the_nearest_atom_with_the_most_spin_Å": 5.79, "neighbours": "4 Si at 2.34 to 2.36 Å", "spin_on_each_atom": {"HSE06": 0.004, "DD-PBE0": 0.004, "r²SCAN": 0.004, "PBEsol": 0.004, "PBEsol on the mesh": 0.005}, "spin_in_its_sphere_in_HSE06": {"s": 0.002, "p": 0.001}, "isotropic_a_MHz": {"HSE06": -16.3, "DD-PBE0": -15.6, "r²SCAN": -14.9, "PBEsol": -15.9, "PBEsol on the mesh": -13.2}, "axial_b_MHz": {"HSE06": -0.2, "DD-PBE0": -0.21, "r²SCAN": -0.23, "PBEsol": -0.19, "PBEsol on the mesh": -0.21}, "principal_values_in_HSE06_MHz": [-16.7, -16.2, -16.0], "axis_of_b_in_HSE06": "0.71 -0.68 -0.18"}], "agreement_between_methods": {"about": "Each is against HSE06. The overlap is 1 − Σ|s − s′|/Σ(|s| + |s′|) over all atoms, and is 1 where their spins are the same. The counts and the mean are over the shells above that have a principal value of 5 MHz or more in HSE06, and the mean is of the changes' sizes, in the principal value whose axis lies nearest to that of HSE06's largest.", "DD-PBE0": {"overlap_of_the_atoms'_spins": 0.98, "shells_with_the_same_sign_of_a": "8 of 8", "same_strongest_shell": true, "mean_change_in_the_largest_principal_value_percent": 6}, "r²SCAN": {"overlap_of_the_atoms'_spins": 0.98, "shells_with_the_same_sign_of_a": "8 of 8", "same_strongest_shell": true, "mean_change_in_the_largest_principal_value_percent": 14}, "PBEsol": {"overlap_of_the_atoms'_spins": 0.95, "shells_with_the_same_sign_of_a": "8 of 8", "same_strongest_shell": true, "mean_change_in_the_largest_principal_value_percent": 14}}, "host_crystal": {"space_group": "Fd-3m", "primitive_cell_Å": ["0.0000 2.7221 -2.7221", "-2.7221 -2.7221 0.0000", "0.0000 2.7221 2.7221"], "supercell_matrix": [[-3, -6, -3], [-3, 0, 3], [-3, 0, -3]], "nearest_image_Å": 16.3}, "run_times": ["a rough start in PBEsol or PBEsol+U, an HSE06 relaxation, and the couplings in HSE06 and then in the three other methods, and in PBEsol on a mesh, in VASP (217 atoms): 4,538 s on 32 vCPUs (Intel Xeon)."]}